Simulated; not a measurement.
{"formula": "ZnMnTi2O6", "space_group": "R3", "property": "surface energy and band edges", "of": {"face": "(0 1 -1 5)", "terminations": ["half a plane of O, with TiO at 0.64 Å beneath it as cut", "half a plane of O, with TiO at 0.59 Å and Mn at 0.73 Å beneath it as cut"]}, "method": {"name": "r²SCAN+U (U = 1.7 eV on Mn and 1.4 eV on Ti) on a slab", "program": "dft"}, "notes": ["The cut leaves half of one plane on each side, and a face that ends in a whole plane can have very different values.", "The slab's two sides differ, so its energy and stress are their means, and any pair of numbers is in the order of the terminations.", "With a U, the d or f electrons at a face may have several states, and no other was sought.", "The slab is bare and stoichiometric. A learned potential (PET-OMat) chose its cut.", "The remaining notes are on the crystal's structure and ground state.", "In our tests on oxides of divalent Mn or Ni, the gap in r²SCAN with a U was mostly too narrow, by up to 1.8 eV.", "r²SCAN+U can choose the wrong magnetic order, or give one to a crystal that really has none."], "caution": "Some of these results are doubtful; see the notes after them.", "values": {"mean_surface_energy_J_per_m2": null, "ionisation_energy_eV": null, "electron_affinity_eV": null}, "structure": {"cell": {"a": 5.115, "c": 14.069}, "sites": [["Zn", "3a", 0, 0, 0], ["Mn", "3a", 0, 0, 0.2786], ["Ti", "3a", 0, 0, 0.4914], ["Ti", "3a", 0, 0, 0.7855], ["O", "9b", 0.0153, 0.6481, 0.0602], ["O", "9b", 0.0479, 0.3501, 0.5499]], "relaxed_in": "r²SCAN+U (U = 1.7 eV on Mn and 1.4 eV on Ti)", "starting_structure": "a calculated one from the Materials Project", "slab": {"atoms": 160, "thickness_A": 19.0, "surface_cell": {"a": 9.11, "b": 10.23, "gamma": 73.7}}}, "ground_state": {"method": "r²SCAN+U", "program": "dft", "energy_above_hull_meV_per_atom": 9, "magnetic_order": "antiferromagnetic"}, "notes_on_the_results": {"notes": ["As cut, the slab has an electric field inside, from a polar cut or from charge that passes between its sides, and it wasn't relaxed. Another termination of this face needn't have one. Such a field tilts a slab's levels, and makes its energy depend on its thickness. So its figures are unreliable, and none is given as a value.", "The cut breaks 8.9 Mn–O (2.10 to 2.26 Å), 8.9 Zn–O (2.03 to 2.26 Å) and 4.5 Ti–O (1.87 to 1.89 Å) bonds per nm², for the two new faces together."], "on_the_method": {"known_error": "None applies, since it gives no value."}}, "run_times": {"this_property": ["The learned potential PET-OMat, first guess at the structure, which DFT may not use (20 atoms): 17 s on 4 vCPUs (AMD EPYC).", "The learned potential PET-OMat, screening and relaxations of candidate slabs, 9 runs: from 10 s (at most 96 atoms) to 9.2 min (at most 200 atoms, 6 faces) on 16 vCPUs, summing to 26 min.", "r²SCAN+U single point, 15 runs (spin-polarised): from 13 s (20 atoms, 72 k-points) to 11 min (100 atoms, 77 k-points, cell with vacuum) on 16 vCPUs, summing to 37 min.", "r²SCAN+U single point with band energies (20 atoms, 32 k-points, bands at 1 k-point, spin-polarised): 30 s on 4 vCPUs (Intel Xeon).", "HSE06 single point with band energies (20 atoms, 32 k-points, bands at 4 k-points, spin-polarised): 73 s on 16 vCPUs (AMD EPYC).", "Together these used 17 vCPU-hours.", "These runs were for 7 cuts of its faces together."]}}